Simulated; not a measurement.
{"formula": "MnSO4", "space_group": "Pmn2_1", "property": "relaxed structure and formation energy", "method": {"name": "r²SCAN+U (U = 1.7 eV on Mn)", "program": "dft", "known_error": "On oxides and halides with a U in our tests, it missed measured formation enthalpies by 0.03 eV per atom and volumes by 1% on average. Its competing phases and elements may have used any of our builds. Put on one zero, their energies agreed within 0.13 meV per atom in nine of ten, but about one magnetic run in fifty ended in another state."}, "notes": ["A learned potential took the relaxation's first steps, and DFT finished it. No distortion of lower symmetry was looked for, except any that an order of spins or orbitals brings, so the crystal may be unstable against one.", "The hull is built from a list of measured and predicted phases of these elements, in the same method. Most of those were relaxed by a learned potential and then loosely by DFT, which in a few left the potential's cell as it was.", "The energies of the metals with a U, and of O₂, F₂ and Cl₂, each have a shift that is fitted to measured formation enthalpies.", "A label such as O1 counts that element's sites, in the structure's order.", "The formation energy is relative to Mn's fitted energy, orthorhombic S₈ and O₂'s fitted energy.", "Its gap is called direct or indirect in the zone of the magnetic cell, which is twice as large as the crystal's primitive cell and folds its bands.", "In our tests on oxides of divalent Mn or Ni, the gap in r²SCAN with a U was mostly too narrow, by up to 1.8 eV.", "r²SCAN+U can choose the wrong magnetic order, or give one to a crystal that really has none."], "values": {"formation_energy_eV_per_atom": -1.836, "energy_above_hull_meV_per_atom": 11, "band_gap_eV": 4.99, "gap_is_direct": false, "least_direct_gap_eV": 5.22, "density_g_per_cm3": 3.61, "volume_Å3_per_atom": 11.57, "magnetic_order": "antiferromagnetic", "kind_of_order_is_decided_in_this_method": true, "net_moment_μB_per_formula_unit": 0.0, "dimensions_of_bonding": 3, "is_polar": true, "nearest_neighbours_Å": {"S–O": 1.46, "Mn–O": 2.14}, "neighbours": {"Mn": "6 O at 2.14 to 2.34 Å", "S": "4 O (1 at 1.46, 1 at 1.47 and 2 at 1.50 Å)", "O1": "1 S at 1.46 Å and 1 Mn at 2.15 Å (S–O–Mn 142°)", "O2": "1 S at 1.47 Å and 1 Mn at 2.22 Å (S–O–Mn 126°)", "O3": "1 S at 1.50 Å and 2 Mn at 2.14 and 2.34 Å"}, "lowest_mixture_of_other_formulas": [{"formula": "MnS2O7", "space_group": "C2", "share_of_atoms": 0.714, "formation_energy_eV_per_atom": -1.643, "structure_is_from": "our own calculations"}, {"formula": "Mn3O4", "space_group": "I4_1/amd", "share_of_atoms": 0.167, "formation_energy_eV_per_atom": -2.061}, {"formula": "MnSO3", "space_group": "R-3", "share_of_atoms": 0.119, "formation_energy_eV_per_atom": -1.684}], "energy_above_that_mixture_meV_per_atom": -119}, "measured": ["Measured on MnSO4 (α, Cmcm): density 3.46 g/cm³ (X-ray density, from lattice constants).", "Measured on MnSO4 (α, Cmcm): density 3.47 g/cm³ (X-ray density, from lattice constants).", "Measured on MnSO4 (orthorhombic, Cmcm): formation enthalpy -1065.2 kJ/mol.", "Measured on MnSO4 (Cmcm): formation enthalpy -1065.3 kJ/mol (298 K).", "Measured on MnSO4 (orthorhombic, Cmcm): formation enthalpy -1065.2 kJ/mol, or -1.84 eV/atom.", "Measured on MnSO4 (Cmcm): volume 12.09 Å³/atom (diffraction)."], "structure": {"cell": {"a": 6.218, "b": 4.739, "c": 4.711}, "sites": [["Mn", "2a", 0, 0.099, 0], ["S", "2a", 0, 0.6669, 0.4481], ["O", "2a", 0, 0.3694, 0.3668], ["O", "2a", 0, 0.6967, 0.7582], ["O", "4b", 0.1899, 0.8155, 0.3218]], "relaxed_in": "r²SCAN+U (U = 1.7 eV on Mn)", "before_relaxation": {"source": "a calculated one from the Open Quantum Materials Database", "space_group": "Pmn2_1", "cell": {"a": 6.217, "b": 4.68, "c": 4.672}, "sites": [["Mn", "2a", 0, 0.1026, 0], ["S", "2a", 0, 0.6656, 0.4526], ["O", "2a", 0, 0.3624, 0.3735], ["O", "2a", 0, 0.6952, 0.7663], ["O", "4b", 0.1903, 0.8155, 0.3235]]}}, "notes_on_the_results": {"notes": ["Through its 6 O, Mn shares an edge with 1 S, and corners with 4 Mn (Mn–O–Mn 127°) and 4 S. Through its 4 O, S shares an edge with 1 Mn, and corners with 4 Mn.", "The crystal lies 11 meV per atom above another structure of this formula, a measured one (COD 1538523) in space group Cmcm. That structure has a formation energy of −1.848 eV per atom and 12.2 Å³ per atom, and is listed with 12 atoms in its primitive cell. On its own mesh of k-points, that structure's gap is 4.8 eV in r²SCAN+U (a full calculation may find another magnetic order, and a gap that differs by about 1 eV).", "Occupations of the d shells' natural orbitals, out of 1 for each spin, with U = 1.7 eV on Mn: Mn, majority 1.00 × 3, 0.99 × 2 and minority 0.07, 0.06, 0.03, 0.02 × 2."]}, "run_times": {"relaxation_and_ground_state": ["The learned potential PET-OMat, first guess at the structure, which DFT may not use (12 atoms): 9 s on 4 vCPUs (AMD EPYC).", "r²SCAN+U single point, 14 runs (spin-polarised): from 8 s (12 atoms, 64 k-points, light settings) to 33 s (12 atoms, 280 k-points) on 4 vCPUs (AMD EPYC), summing to 3.5 min.", "r²SCAN+U single point (24 atoms, 140 k-points, spin-polarised): 17 s on 16 vCPUs (AMD EPYC).", "r²SCAN+U relaxation (12 atoms, 72 k-points, spin-polarised, 6 steps): 11 s on 16 vCPUs (AMD EPYC).", "r²SCAN+U single point with band energies, 3 runs (24 atoms, 140 k-points, spin-polarised): from 18 s (bands at 10 k-points) to 39 s (bands at 73 k-points) on 16 vCPUs (AMD EPYC), summing to 82 s.", "Together these used 44 vCPU-minutes."]}}